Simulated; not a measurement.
{"material": "amorphous SiO₂/largely crystalline HfO₂ with an oxide layer of 75% V and 25% Tc", "family": "dipole layers between amorphous silica and largely crystalline hafnia", "design": {"dopant": "Tc", "codopant": "V", "share": 75}, "added_cations_1e14_per_cm2": {"Tc": 1.81, "V": 5.44}, "method": "Learned potentials made this structure. NEP89 quenched the two films, and PET-MAD relaxed them, and then, with every mass set to 25 u, melted the middle of the stack at 5000 K, held it at 3200 K for 4.5 ps, cooled it to 1400 K in 9 ps and then to 100 K, and relaxed it. r²SCAN at 500 eV (PAW, Γ point, dipole correction) then relaxed it for up to 12 steps, towards 0.12 eV/Å. Atoms tagged 0 stayed where the potentials put them, and those tagged 2 moved as one body. The undoped stacks' and crystalline oxides' values were calculated beforehand in the DFT code, with the same PAW files. A threshold shift is the vacuum step of a blank, which is the same stack with a layer of HfO₂, less this stack's. In trials with Tc alone, no chain of bonds joined the silica to the hafnia in 8 of 11 cells. The shift of such a cell is that of two separate faces with the oxide between them, and not of a bonded gate stack.", "check_against_measurements": "This method missed its check: for six elements, differences between mean shifts were 0.32 V off, where 0.25 was allowed and predicting no change gives 0.44. That supports a large change's direction, and not its size. The other quantities are unchecked. No measured shift was compared for Tc. No measured shift was compared for V.", "limits": "There is no silicon channel, gate metal or fixed charge, and the layer was put at the interface by hand. The potentials have no explicit long-range electrostatics. PET-MAD's energies favour large dipoles more than r²SCAN's do, so it probably exaggerates differences between layers. The slab's free faces can set its gap. The melt's height is fixed by an assumed volume for each oxide, which the added thickness mostly repeats.", "note": "This is one small glass. Its step scatters from glass to glass by 0.6 to 1.2 V, depending on the layer, so only the mean of many is a prediction. A state's shares are as the DFT code divides it among the atoms, and another division would give other shares.", "zero_of_the_shifts": "The blank only adds HfO₂ to HfO₂, which should shift nothing, yet its vacuum step lies 0.26 ± 0.05 V from that of the stack with no layer, for an unknown cause. So the zero of these shifts is unsure by about that much, and those from the blank were mostly more negative than the measured ones. This layer's mean shift is negative from the blank and positive from the stack with no layer, so the calculation doesn't show which way it moves a threshold.", "r2SCAN": {"vacuum_step_hafnia_less_silica_eV": -0.277, "slab_gap_eV": 1.762, "highest_filled_state_shares": {"O": 0.96, "Si": 0.0, "Hf": 0.04, "V": 0.0, "Tc": 0.0}, "lowest_empty_state_shares": {"O": 0.48, "Si": 0.0, "Hf": 0.03, "V": 0.02, "Tc": 0.47}, "threshold_shift_V": -0.894, "largest_force_left_eV_per_angstrom": 0.116, "dopants": {"Tc": {"effective_coordination_number": 3.96, "oxygen_bond_angstrom": 1.71, "share_of_its_oxygens_on_Si": 0.0, "share_of_its_oxygens_on_Hf": 0.62}, "V": {"effective_coordination_number": 4.1, "oxygen_bond_angstrom": 1.749, "share_of_its_oxygens_on_Si": 0.24, "share_of_its_oxygens_on_Hf": 0.64}}, "Si_O_Si_bridges": 45, "oxygens_on_one_Si": 6, "O_O_bonds": 0}, "structure_from_the_learned_potentials": {"cell_angstrom": [10.5, 10.5, 31.0], "elements": "O O O O O Si Si O O O O O O O Si O O Si O O O Si Si Si Si O O Si O O O Si O Si O O O O O O O Si O O O Si O Si O O Si Si O O Si O Si O O Si Si O O O Si O Si O O Si O Si Hf Hf Hf Hf Hf O O O O Hf O O Hf O Hf Hf Hf O O O O Hf O Hf O O O O O O O O O O O O O O O Hf Hf O Hf O Hf O O O Hf O Hf O O O O Hf O Hf O Hf Hf Hf O O O O O O O O O Hf O O O V O O O O O O O O O O O O Tc V O V V O O O O O Tc V V O", "tags": "111011110011111000011110100010110000011011011000010000010010110001100001212121212122212122111222111222212211211212212212111122111111212212212211111111111111111111111111111111", "positions_angstrom": [[2.803, 8.823, 13.004], [2.337, 7.729, 10.634], [2.201, 4.65, 10.226], [6.349, 4.383, 5.938], [7.031, 8.956, 9.5], [3.142, 7.57, 12.025], [1.67, 3.716, 11.436], [4.714, 7.448, 11.679], [3.03, 7.819, 6.29], [0.044, 4.913, 8.668], [10.328, 0.229, 10.204], [8.006, 3.769, 12.196], [8.372, 9.927, 11.753], [5.906, 5.187, 11.692], [1.405, 9.243, 13.737], [4.617, 9.996, 6.459], [5.6, 1.878, 5.944], [1.66, 4.864, 8.725], [2.139, 3.711, 7.692], [2.48, 6.258, 12.754], [7.37, 7.479, 11.623], [6.463, 3.68, 11.72], [2.464, 8.917, 9.56], [7.954, 4.515, 6.202], [6.034, 6.673, 11.12], [3.749, 8.804, 8.639], [10.024, 2.492, 7.624], [2.183, 3.877, 6.072], [6.356, 2.942, 10.269], [4.959, 3.397, 8.018], [0.39, 9.968, 12.709], [9.36, 3.158, 11.586], [3.728, 3.622, 5.642], [8.817, 10.15, 6.338], [9.662, 0.844, 5.607], [1.021, 2.878, 5.476], [1.15, 9.013, 8.637], [3.719, 2.386, 14.835], [6.205, 6.54, 9.502], [2.187, 6.271, 8.13], [0.155, 4.11, 11.843], [2.915, 1.22, 10.922], [5.723, 0.973, 8.417], [9.469, 8.347, 10.01], [2.618, 10.274, 10.39], [6.803, 7.678, 8.489], [1.872, 5.429, 5.663], [10.202, 9.527, 9.121], [5.679, 7.827, 7.32], [3.417, 1.082, 12.47], [5.149, 3.364, 6.39], [10.038, 2.383, 5.996], [9.385, 9.998, 7.84], [8.171, 4.303, 7.818], [5.798, 0.552, 6.835], [3.992, 2.018, 10.053], [9.48, 3.697, 8.566], [8.848, 3.365, 5.456], [9.602, 1.713, 12.25], [4.233, 8.568, 7.125], [8.052, 8.682, 10.764], [9.155, 3.059, 9.989], [7.244, 10.468, 6.455], [8.555, 5.945, 5.686], [9.135, 7.288, 6.405], [1.608, 2.175, 10.918], [5.304, 2.338, 9.189], [8.223, 7.359, 7.764], [0.26, 7.228, 6.583], [1.817, 6.752, 6.618], [8.934, 8.699, 5.604], [9.817, 0.205, 11.751], [0.908, 1.388, 25.108], [4.847, 1.581, 21.392], [3.502, 3.138, 24.023], [2.305, 4.646, 21.329], [8.751, 6.638, 24.0], [9.272, 1.342, 19.946], [2.386, 4.887, 23.727], [7.487, 1.378, 14.282], [7.631, 4.889, 23.715], [8.512, 8.479, 20.96], [4.873, 3.142, 25.496], [7.315, 10.132, 25.533], [6.167, 1.386, 25.119], [9.171, 6.296, 19.369], [3.503, 6.64, 24.02], [8.7, 0.412, 18.21], [8.749, 10.138, 23.999], [2.06, 3.136, 25.544], [0.018, 8.29, 20.339], [5.704, 1.708, 16.442], [4.258, 6.397, 17.078], [6.168, 4.888, 25.116], [10.117, 3.138, 25.475], [0.912, 4.885, 25.11], [2.311, 5.98, 15.494], [5.044, 6.878, 19.674], [5.926, 3.056, 20.265], [4.912, 1.394, 23.537], [4.913, 8.388, 23.536], [7.316, 6.638, 25.53], [2.058, 6.638, 25.536], [4.138, 10.223, 21.936], [7.632, 8.387, 23.712], [10.16, 1.391, 23.518], [8.661, 6.612, 21.892], [8.529, 3.94, 19.584], [10.16, 8.392, 23.52], [9.048, 10.152, 21.899], [3.549, 3.057, 21.905], [6.169, 8.385, 25.114], [5.315, 2.735, 18.236], [7.316, 3.139, 25.533], [0.912, 8.389, 25.107], [7.044, 6.978, 17.609], [3.501, 10.141, 24.019], [4.872, 10.141, 25.491], [2.662, 0.409, 17.443], [2.057, 10.138, 25.54], [2.634, 5.061, 17.615], [0.872, 6.084, 21.356], [8.077, 5.079, 18.049], [7.639, 10.214, 16.516], [10.118, 6.639, 25.474], [4.872, 6.64, 25.496], [0.684, 3.411, 21.264], [4.681, 8.385, 21.355], [4.241, 1.055, 19.487], [10.402, 7.678, 18.352], [10.319, 0.916, 17.054], [9.624, 4.983, 21.104], [8.749, 3.139, 24.0], [0.141, 1.14, 21.47], [2.384, 1.39, 23.725], [10.16, 4.886, 23.522], [0.917, 4.093, 16.951], [2.387, 8.392, 23.726], [4.91, 4.893, 23.537], [8.61, 9.118, 18.974], [10.116, 10.144, 25.473], [7.631, 1.387, 23.721], [1.259, 10.113, 21.985], [1.546, 8.204, 21.52], [5.091, 8.92, 17.83], [1.576, 1.072, 19.841], [1.63, 10.08, 15.083], [0.889, 10.119, 16.756], [2.682, 3.734, 12.703], [2.922, 4.778, 19.542], [0.723, 7.77, 14.125], [9.624, 6.138, 16.811], [3.334, 6.848, 21.893], [3.703, 3.411, 17.426], [10.29, 8.847, 16.549], [1.177, 9.403, 18.38], [6.533, 8.612, 20.889], [0.104, 5.022, 14.369], [6.24, 4.447, 17.943], [5.503, 10.025, 14.648], [5.386, 7.283, 18.045], [3.891, 2.569, 13.294], [1.478, 6.627, 18.189], [1.415, 6.185, 14.161], [7.646, 2.336, 20.46], [7.213, 1.676, 18.605], [5.568, 2.933, 12.843], [8.556, 3.139, 21.837], [6.88, 1.096, 21.304], [2.98, 8.906, 20.127], [6.56, 0.575, 15.425], [10.123, 4.685, 16.079], [2.678, 0.089, 19.088], [8.769, 3.782, 16.514]]}, "structure_after_r2SCAN": {"cell_angstrom": [10.5, 10.5, 31.0], "elements": "O O O O O Si Si O O O O O O O Si O O Si O O O Si Si Si Si O O Si O O O Si O Si O O O O O O O Si O O O Si O Si O O Si Si O O Si O Si O O Si Si O O O Si O Si O O Si O Si Hf Hf Hf Hf Hf O O O O Hf O O Hf O Hf Hf Hf O O O O Hf O Hf O O O O O O O O O O O O O O O Hf Hf O Hf O Hf O O O Hf O Hf O O O O Hf O Hf O Hf Hf Hf O O O O O O O O O Hf O O O V O O O O O O O O O O O O Tc V O V V O O O O O Tc V V O", "tags": "111011110011111000011110100010110000011011011000010000010010110001100001212121212122212122111222111222212211211212212212111122111111212212212211111111111111111111111111111111", "positions_angstrom": [[2.877, 8.93, 12.986], [2.361, 7.761, 10.659], [2.167, 4.651, 10.242], [6.349, 4.383, 5.938], [7.05, 8.942, 9.517], [3.195, 7.646, 12.044], [1.629, 3.732, 11.468], [4.76, 7.52, 11.661], [3.03, 7.819, 6.29], [0.044, 4.913, 8.668], [10.328, 0.213, 10.218], [7.966, 3.794, 12.178], [8.432, 9.859, 11.79], [5.85, 5.194, 11.669], [1.518, 9.375, 13.788], [4.617, 9.996, 6.459], [5.6, 1.878, 5.944], [1.66, 4.864, 8.725], [2.139, 3.711, 7.692], [2.592, 6.345, 12.828], [7.407, 7.424, 11.6], [6.419, 3.692, 11.729], [2.465, 8.936, 9.567], [7.954, 4.515, 6.202], [6.035, 6.678, 11.107], [3.749, 8.804, 8.639], [10.024, 2.492, 7.624], [2.183, 3.877, 6.072], [6.308, 2.919, 10.295], [4.959, 3.397, 8.018], [0.456, 10.061, 12.76], [9.322, 3.167, 11.59], [3.728, 3.622, 5.642], [8.817, 10.15, 6.338], [9.662, 0.844, 5.607], [1.021, 2.878, 5.476], [1.15, 9.013, 8.637], [3.737, 2.361, 14.873], [6.198, 6.538, 9.488], [2.187, 6.271, 8.13], [0.112, 4.115, 11.881], [2.885, 1.252, 10.92], [5.723, 0.973, 8.417], [9.49, 8.325, 9.992], [2.608, 10.304, 10.377], [6.803, 7.678, 8.489], [1.872, 5.429, 5.663], [10.202, 9.527, 9.121], [5.679, 7.827, 7.32], [3.404, 1.137, 12.464], [5.149, 3.364, 6.39], [10.038, 2.383, 5.996], [9.385, 9.998, 7.84], [8.171, 4.303, 7.818], [5.798, 0.552, 6.835], [3.931, 2.036, 10.004], [9.48, 3.697, 8.566], [8.848, 3.365, 5.456], [9.547, 1.711, 12.229], [4.233, 8.568, 7.125], [8.088, 8.645, 10.772], [9.145, 3.069, 9.988], [7.244, 10.468, 6.455], [8.555, 5.945, 5.686], [9.135, 7.288, 6.405], [1.569, 2.194, 10.935], [5.276, 2.331, 9.192], [8.223, 7.359, 7.764], [0.26, 7.228, 6.583], [1.817, 6.752, 6.618], [8.934, 8.699, 5.604], [9.842, 0.203, 11.777], [1.265, 1.649, 25.261], [5.177, 1.833, 21.538], [3.86, 3.399, 24.176], [2.637, 4.88, 21.483], [9.108, 6.899, 24.153], [9.592, 1.618, 20.078], [2.743, 5.148, 23.881], [7.684, 1.647, 14.353], [7.988, 5.15, 23.868], [8.859, 8.725, 21.101], [5.23, 3.403, 25.65], [7.673, 10.393, 25.686], [6.525, 1.647, 25.272], [9.459, 6.587, 19.524], [3.861, 6.901, 24.173], [9.036, 0.681, 18.355], [9.106, 10.399, 24.152], [2.417, 3.396, 25.697], [0.371, 8.546, 20.486], [5.972, 1.953, 16.55], [4.575, 6.577, 17.18], [6.525, 5.149, 25.27], [10.475, 3.398, 25.628], [1.269, 5.146, 25.263], [2.544, 6.179, 15.591], [5.339, 7.203, 19.768], [6.257, 3.296, 20.418], [5.27, 1.655, 23.691], [5.27, 8.649, 23.689], [7.674, 6.899, 25.684], [2.416, 6.899, 25.69], [4.49, 10.479, 22.086], [7.989, 8.648, 23.865], [10.517, 1.652, 23.671], [9.015, 6.869, 22.048], [8.843, 4.209, 19.752], [10.518, 8.653, 23.673], [9.398, 10.404, 22.035], [3.894, 3.305, 22.054], [6.526, 8.646, 25.268], [5.633, 2.971, 18.384], [7.673, 3.4, 25.686], [1.269, 8.65, 25.261], [7.333, 7.231, 17.729], [3.858, 10.402, 24.172], [5.229, 10.402, 25.644], [2.95, 0.62, 17.516], [2.414, 10.399, 25.694], [2.954, 5.256, 17.771], [1.21, 6.316, 21.471], [8.383, 5.328, 18.222], [7.976, 10.535, 16.614], [10.476, 6.9, 25.627], [5.229, 6.9, 25.649], [1.026, 3.643, 21.419], [5.023, 8.653, 21.503], [4.546, 1.308, 19.622], [10.75, 7.911, 18.498], [10.651, 1.129, 17.163], [9.954, 5.25, 21.263], [9.106, 3.4, 24.153], [0.465, 1.392, 21.624], [2.742, 1.651, 23.878], [10.517, 5.147, 23.675], [1.227, 4.264, 17.152], [2.744, 8.652, 23.88], [5.268, 5.154, 23.69], [8.946, 9.403, 19.127], [10.473, 10.405, 25.626], [7.989, 1.648, 23.875], [1.606, 10.388, 22.14], [1.874, 8.474, 21.689], [5.35, 9.155, 17.832], [1.874, 1.28, 19.944], [1.812, 10.252, 15.097], [1.215, 10.334, 16.854], [2.641, 3.751, 12.739], [3.264, 4.972, 19.687], [0.866, 7.905, 14.225], [9.958, 6.304, 16.965], [3.67, 7.123, 22.033], [4.044, 3.633, 17.508], [10.606, 9.041, 16.702], [1.529, 9.606, 18.488], [6.876, 8.848, 21.036], [0.355, 5.108, 14.521], [6.557, 4.686, 18.104], [5.805, 10.206, 14.83], [5.668, 7.536, 18.123], [3.866, 2.595, 13.333], [1.798, 6.823, 18.315], [1.592, 6.329, 14.292], [7.981, 2.577, 20.611], [7.521, 1.91, 18.74], [5.537, 2.964, 12.877], [8.898, 3.368, 21.988], [7.213, 1.339, 21.457], [3.314, 9.204, 20.265], [6.834, 0.826, 15.541], [10.426, 4.824, 16.269], [2.992, 0.32, 19.195], [9.067, 3.95, 16.746]]}, "run_times": ["melt and quench of 2 cells with the learned potential PET-MAD, 64 runs (174 atoms): 2,580 to 5,944 s each on 4 vCPUs (AMD EPYC, Intel Xeon).", "r²SCAN relaxation, 127 runs (174 atoms): 127 to 1,290 s each on 16 vCPUs (AMD EPYC, Intel Xeon).", "HSE06 single point, 4 runs (174 atoms): 1,443 to 2,003 s each on 16 vCPUs (Intel Xeon)."]}